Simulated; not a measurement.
{"formula": "Ag2RuO4", "space_group": "Pnma", "property": "electric field gradients and quadrupole couplings", "method": {"name": "r²SCAN", "program": "dft", "known_error": "In our tests on 74 crystals, none a known magnet or with a U, 83 quadrupole couplings lay typically 10% from the measured ones, but small ones can be far off, and in four salts with nearly degenerate d orbitals Fe's Mössbauer splittings were mostly 1.6 to 3 times too large."}, "notes": ["The gradients are for atoms at rest. Vzz is the tensor's principal value of largest size. A coupling is the size of eQVzz/h, for the isotope's tabulated quadrupole moment Q (Stone, IAEA, INDC(NDS)-0833, 2021). A site's number counts its element's sites in the structure's order.", "The gradients are those of the magnetic state, whose order, uneven filling of the orbitals or slight distortion can give a site a gradient or an asymmetry that the structure's symmetry forbids. Where it makes a site's atoms differ, the largest is given. An NQR line leaves out the hyperfine field of that order, which would split it.", "The remaining notes are on the crystal's structure and ground state.", "r²SCAN can choose the wrong magnetic order, or give one to a crystal that really has none."], "caution": "Some of these results are doubtful; see the notes after them.", "values": {"sites": {"Ag": {"Vzz_1e21_V_per_m2": 4.25, "asymmetry": 0.82}, "Ru": {"Vzz_1e21_V_per_m2": -15.2, "asymmetry": 0.5, "isotope": "101Ru", "quadrupole_coupling_size_MHz": 169, "highest_NQR_line_MHz": 48.5}, "O1": {"Vzz_1e21_V_per_m2": 6.06, "asymmetry": 1.0, "isotope": "17O", "quadrupole_coupling_size_MHz": 3.75, "highest_NQR_line_MHz": 0.993}, "O2": {"Vzz_1e21_V_per_m2": 8.17, "asymmetry": 0.44, "Vzz_axis": "towards a neighbouring Ru", "isotope": "17O", "quadrupole_coupling_size_MHz": 5.06, "highest_NQR_line_MHz": 1.47}, "O3": {"Vzz_1e21_V_per_m2": 7.09, "asymmetry": 0.7, "Vzz_axis": "towards a neighbouring Ru", "isotope": "17O", "quadrupole_coupling_size_MHz": 4.39, "highest_NQR_line_MHz": 1.22}}}, "structure": {"cell": {"a": 7.074, "b": 9.338, "c": 5.492}, "sites": [["Ag", "8d", 0.0372, 0.0764, 0.2237], ["Ru", "4c", 0.2543, 0.25, 0.7527], ["O", "4c", 0.0032, 0.25, 0.9185], ["O", "4c", 0.3531, 0.25, 0.0475], ["O", "8d", 0.2049, 0.0804, 0.6141]], "relaxed_in": "r²SCAN", "starting_structure": "a calculated one from the Open Quantum Materials Database"}, "ground_state": {"method": "r²SCAN", "program": "dft", "energy_above_hull_meV_per_atom": 0, "magnetic_order": "antiferromagnetic"}, "notes_on_the_results": {"notes": ["By Löwdin's projections, O1's p orbital along the axis of Vzz holds 1.54 electrons, and the two across it 1.72 each on average; O2's p orbital along the axis of Vzz holds 1.44 electrons, and the two across it 1.67 each on average; O3's p orbital along the axis of Vzz holds 1.47 electrons, and the two across it 1.69 each on average. These counts move charge from anions to cations, so they compare only between sites with like neighbours, and to about 0.03 electron. In our tests such counts followed large changes of a gradient, but not always those of about 10%.", "Where the asymmetry is near 1, Vzz's sign and axis say little.", "The remaining notes are on the crystal's structure and ground state.", "Without a U, the gap in r²SCAN of a compound with moments on an open d shell can be several times too narrow.", "The ground state leaves out spin–orbit coupling, which is strong on Ru, and can change or remove the moments, and with them the order and any gap."]}, "run_times": {"this_property": ["r²SCAN single point with electric field gradients (28 atoms, 120 k-points, spin-polarised): 42 s on 16 vCPUs (AMD EPYC).", "r²SCAN single point (28 atoms, 120 k-points, spin-polarised): 2.6 min on 16 vCPUs (Intel Xeon).", "Together these used 53 vCPU-minutes."]}}